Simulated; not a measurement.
{"formula": "Sc9GaAl2", "space_group": "P4/mmm", "property": "magnetic ground state among collinear orders", "method": {"name": "r²SCAN", "program": "dft", "known_error": "On metals with no moment on V to Ni or in an f shell in our tests, it told rightly whether a magnet has a net moment or is an antiferromagnet in 4 of 7, gave moments to 7 of 18 that have no magnetic order, and made weak magnets' moments several times too large. Its competing phases and elements may have used any of our builds. Put on one zero, their energies agreed within 0.13 meV per atom in nine of ten, but about one magnetic run in fifty ended in another state."}, "notes": ["The moments are spins alone, and a site's is that within a sphere whose radius is about 0.4 of its atom's shortest bond.", "A label such as Sc1 counts that element's sites, in the structure's order.", "The polarisation is averaged over about 0.1 eV.", "r²SCAN can give a metal moments that are too large, or that the real one lacks, and can choose the wrong order."], "caution": "Some of these results are doubtful; see the notes after them.", "structure": {"cell": {"a": 4.423, "c": 13.278}, "sites": [["Sc", "1a", 0, 0, 0], ["Sc", "2e", 0, 0.5, 0.5], ["Sc", "2g", 0, 0, 0.3318], ["Sc", "4i", 0, 0.5, 0.1646], ["Ga", "1c", 0.5, 0.5, 0], ["Al", "2h", 0.5, 0.5, 0.3324]], "relaxed_in": "r²SCAN", "starting_structure": "a calculated one from the Alexandria database"}, "values": {"magnetic_order": "ferromagnetic", "kind_of_order_is_decided_in_this_method": true, "net_moment_μB_per_formula_unit": 5.42, "magnetisation_T": 0.24, "site_moments_μB": {"Sc1": 0.49, "Sc2": 0.43, "Sc3": 0.43, "Sc4": 0.46, "Ga": -0.08, "Al": -0.06}, "spin_polarisation_at_fermi_level_percent": 61, "list_of_orders": [{"order": "parallel spins", "energy_meV_per_magnetic_atom": 0}, {"order": "spins opposed in none of the Sc2–Sc2 pairs at 3.13 Å, half of the Sc3–Sc4 pairs at 3.13 Å and none of the Sc2–Sc4 pairs at 4.45 Å", "energy_meV_per_magnetic_atom": 8.8}, {"order": "spins opposed in none of the Sc2–Sc2 pairs at 3.13 Å and all of the Sc2–Sc4 pairs at 4.45 Å (0.4 μB on only 7/9 of the Sc)", "energy_meV_per_magnetic_atom": 18.5}]}, "ground_state": {"method": "r²SCAN", "program": "dft", "energy_above_hull_meV_per_atom": 42}, "notes_on_the_results": {"notes": ["By their coarse meshes of k-points, the list's energies can be several meV off.", "This is the lowest state found from 20 collinear starts. The list's distances and energies, per Sc, are from rougher runs with fewer k-points, on the structure relaxed from parallel spins. An order that turns over less often, as with two layers up and two down, or unevenly, as with one spin in four, lies closer to parallel spins, at +8.8 meV per Sc in the rougher runs, but isn't counted as the best other state. The list leaves out further states, from +33 up."]}}